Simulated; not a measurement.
{"formula": "BaSe", "space_group": "Fm-3m", "property": "the optical frequencies, with the atoms that move in each", "method": {"name": "lattice dynamics at Γ, starting from the crystal as relaxed in optB86b-vdW", "program": "VASP 6.6.1", "run_in": "optB86b-vdW", "as_run": ["VASP calculated the vibrations at Γ from displacements in optB86b-vdW, for the relaxed crystal."], "in_general": "The harmonic frequencies at the zone centre of the primitive cell are calculated in the ground state's own method and magnetic order, for a metal or an insulator. They leave out the longitudinal shift, anharmonicity and the rest of the zone, so they can't show that a crystal is stable. Against 15 or more crystals' measurements, r²SCAN's and HSE06's highest frequency was typically 2 or 3% off, more if soft. Our DFT code gives the force constants, or VASP the forces on displaced atoms, from which our own scripts take them. The scripts impose the crystal's symmetry and the acoustic sum rule, and find the modes."}, "notes": ["VASP calculated the vibrations at Γ from displacements in optB86b-vdW, for the relaxed crystal."], "structure": {"cell": {"a": 6.591}, "sites": [["Ba", "4a", 0, 0, 0], ["Se", "4b", 0.5, 0.5, 0.5]], "relaxed_in": "optB86b-vdW", "starting_structure": "a measured one from the Crystallography Open Database"}, "values": {"lowest_optical_vibration_at_Γ_in_cm⁻¹": 109, "highest_vibration_at_Γ_without_the_longitudinal_shift_in_cm⁻¹": 109}, "notes_on_the_results": {"notes": ["Optical vibrations at Γ in cm⁻¹: 109 (×3). Its kinetic energy is 63% Se and 37% Ba. In a polar crystal these are the transverse frequencies.", "Each element's frequency in cm⁻¹, if one of its atoms moved in every primitive cell, all in step, with the other atoms held, as a root mean square over sites and directions: Ba 66 and Se 87. The root mean square of all the frequencies at Γ, with the three acoustic ones as zero, is 77 cm⁻¹."]}, "run_times": {"this_calculation": ["VASP, optB86b-vdW forces in one displaced cell for Γ phonons, 2 runs (2 atoms, 6×6×6 k-mesh): 31 to 32 s each on 16 vCPUs (Intel Xeon)."]}}